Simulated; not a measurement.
{"formula": "C22H44N2O4", "space_group": "P-1", "property": "spin–orbit splittings at the band edges", "method": {"name": "r²SCAN with spin–orbit coupling", "program": "dft", "known_error": "In our tests on 11 semiconductors with no atom heavier than tellurium, r²SCAN's split-off energies were typically 5% under the measured ones (in Carrier and Wei, arXiv:cond-mat/0403409), while its gaps are usually too narrow, and its spin splittings have had only one test against measurement (Sakano et al., arXiv:1205.3005)."}, "notes": ["The bands, and so the gap, were made self-consistent with spin–orbit coupling, with no atom moved.", "The crystal has an inversion, which with time reversal keeps every level twofold, so no band's spins are split.", "Coordinates of k are in the reciprocal axes of the conventional cell.", "The remaining notes are on the crystal's structure and ground state.", "In a crystal of molecules, the gap in r²SCAN+rVV10 was typically 35 to 45% narrower than by G₀W₀ in our tests."], "structure": {"cell": {"a": 4.934, "b": 5.322, "c": 22.726, "alpha": 96.26, "beta": 90.13, "gamma": 112.98}, "sites": [["C", "2i", -0.017, 0.3955, 0.3059], ["C", "2i", 0.0798, 0.7414, 0.922], ["C", "2i", 0.1099, 0.9485, 0.8786], ["C", "2i", 0.2092, 0.3429, 0.0468], ["C", "2i", 0.2769, 0.9391, 0.6271], ["C", "2i", 0.2669, 0.477, 0.2733], ["C", "2i", 0.2935, 0.6878, 0.2312], ["C", "2i", 0.3722, 0.3995, 0.5151], ["C", "2i", 0.3948, 0.0285, 0.8459], ["C", "2i", 0.4207, 0.2293, 0.8013], ["C", "2i", 0.4835, 0.2714, 0.5606], ["H", "2i", -0.0265, 0.5759, 0.3328], ["H", "2i", 0.0788, 0.136, 0.1536], ["H", "2i", 0.0989, 0.5589, 0.8981], ["H", "2i", 0.0966, 0.1334, 0.9028], ["H", "2i", 0.147, 0.1473, 0.3516], ["H", "2i", 0.2078, 0.6847, 0.7256], ["H", "2i", 0.1055, 0.6045, 0.1988], ["H", "2i", 0.2287, 0.4934, 0.0163], ["H", "2i", 0.2297, 0.1653, 0.0213], ["H", "2i", 0.2665, 0.8284, 0.9546], ["H", "2i", 0.2237, 0.238, 0.4822], ["H", "2i", 0.2332, 0.1397, 0.7688], ["H", "2i", 0.2443, 0.5067, 0.5374], ["H", "2i", 0.2774, 0.2925, 0.2485], ["H", "2i", 0.2802, 0.8702, 0.2562], ["H", "2i", 0.3973, 0.4336, 0.0788], ["H", "2i", 0.4101, 0.8423, 0.823], ["H", "2i", 0.3604, 0.5708, 0.4072], ["H", "2i", 0.4033, 0.4145, 0.8243], ["H", "2i", 0.4065, 0.8573, 0.4595], ["H", "2i", 0.4555, 0.5582, 0.3054], ["H", "2i", 0.4166, 0.8825, 0.1218], ["O", "2i", 0.2319, 0.1063, 0.591], ["O", "2i", 0.5092, 0.9075, 0.6315], ["N", "2i", 0.0354, 0.815, 0.6567]], "relaxed_in": "r²SCAN+rVV10", "starting_structure": "a measured one from the Crystallography Open Database"}, "values": {"r²SCAN_gap_without_the_coupling_eV": 5.84, "r²SCAN_gap_with_the_coupling_eV": 5.84, "valence_top_at": "Γ", "conduction_bottom_at": "Γ", "valence_spin_splitting_meV": 0, "valence_spin_splitting_coefficient_α_eV_Å": 0, "conduction_spin_splitting_meV": 0, "conduction_spin_splitting_coefficient_α_eV_Å": 0}, "ground_state": {"method": "r²SCAN+rVV10", "program": "dft", "energy_above_hull_meV_per_atom": 72, "magnetic_order": "none"}, "notes_on_the_results": {"notes": ["Without the coupling, the conduction edge at the zone-boundary point k = (0, 0, 0.5) has three levels within 234 meV. With it, the second pair of levels there lies 182 meV higher than the first, and the third 234 meV higher. The closest fit to one threefold level has a split-off energy of under 1 meV. That doesn't count as a value, since unrelated levels can fit so small an energy by chance.", "Without the coupling, the valence edge isn't a threefold level that lies clear of the other bands, so it gets no split-off energy."]}, "run_times": {"this_property": ["r²SCAN single point, 2 runs (72 atoms): 7 s (25 k-points) and 17 s (84 k-points) on 16 vCPUs (AMD EPYC).", "r²SCAN single point with band energies, 2 runs (72 atoms, 25 k-points): 13 s (bands at 16 k-points) and 20 s (bands at 82 k-points) on 16 vCPUs (AMD EPYC).", "r²SCAN+SOC single point with band energies (72 atoms, 25 k-points, with a search for the band edges over many further k-points): 20 s on 16 vCPUs (AMD EPYC).", "Together these used 21 vCPU-minutes."]}}